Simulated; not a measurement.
{"formula": "Rh2MnGe", "space_group": "Fm-3m", "property": "relaxed structure and formation energy", "method": {"name": "r²SCAN", "program": "dft", "known_error": "On magnetic metals in our tests, it missed measured formation enthalpies by 0.08 eV per atom and volumes by 2% on average. Its competing phases and elements may have used any of our builds. Put on one zero, their energies agreed within 0.13 meV per atom in nine of ten, but about one magnetic run in fifty ended in another state."}, "notes": ["A learned potential took the relaxation's first steps, and DFT finished it. No distortion of lower symmetry was looked for, except any that an order of spins or orbitals brings, so the crystal may be unstable against one.", "The hull is built from a list of measured and predicted phases of these elements, in the same method. Most of those were relaxed by a learned potential and then loosely by DFT, which in a few left the potential's cell as it was.", "In our tests the cohesive energies of 22 transition metals missed by 0.4 eV per atom on average, and a compound carries its elements' errors in proportion.", "The states at the Fermi level are averaged over about 0.1 eV.", "The formation energy is relative to fcc Rh, antiferromagnetic δ-Mn (lower in r²SCAN than its usual form) and diamond Ge.", "r²SCAN can give a metal moments that are too large, or that the real one lacks, and can choose the wrong order."], "values": {"formation_energy_eV_per_atom": -0.586, "energy_above_hull_meV_per_atom": 0, "cohesive_energy_eV_per_atom": 5.08, "band_gap_eV": 0.0, "states_at_fermi_level_per_eV_per_atom": 0.28, "unenhanced_sommerfeld_coefficient_mJ_per_K2_per_mol_of_atoms": 0.65, "density_g_per_cm3": 10.07, "volume_Å3_per_atom": 13.75, "magnetic_order": "ferromagnetic", "kind_of_order_is_decided_in_this_method": true, "net_moment_μB_per_formula_unit": 5.01, "dimensions_of_bonding": 3, "is_polar": false, "nearest_neighbours_Å": {"Rh–Ge": 2.61, "Rh–Mn": 2.61}, "neighbours": {"Rh": "4 Ge at 2.61 Å, 4 Mn at 2.61 Å and 6 Rh at 3.02 Å", "Mn": "8 Rh at 2.61 Å and 6 Ge at 3.02 Å", "Ge": "8 Rh at 2.61 Å and 6 Mn at 3.02 Å"}, "lowest_mixture_of_other_formulas": [{"formula": "Mn2Rh3Ge", "space_group": "P-3m1", "share_of_atoms": 0.75, "formation_energy_eV_per_atom": -0.575, "structure_is_by_analogy": true}, {"formula": "RhGe", "space_group": "Pnma", "share_of_atoms": 0.25, "formation_energy_eV_per_atom": -0.558, "structure_is_from": "the Materials Project"}], "energy_above_that_mixture_meV_per_atom": -15}, "measured": ["The measured magnetic order is ferromagnetic (quoted by Benichou et al., Revista Mexicana de Física, 2022).", "The measured net moment is 4.62 μB per formula unit (quoted by Kurtulus et al., arXiv:cond-mat/0406588, 2004).", "A real order can be non-collinear, or repeat over a longer distance than any of the few arrangements that are calculated.", "A measured moment includes the orbital part, which a calculation without spin–orbit coupling leaves out.", "Measured: net moment 1.16 μB/atom.", "Measured: saturation moment per atom 1.07 μB (L2_1)."], "structure": {"cell": {"a": 6.036}, "sites": [["Rh", "8c", 0.25, 0.25, 0.25], ["Mn", "4a", 0, 0, 0], ["Ge", "4b", 0.5, 0.5, 0.5]], "relaxed_in": "r²SCAN", "before_relaxation": {"source": "a calculated one from the Alexandria database", "space_group": "I4/mmm", "cell": {"a": 4.158, "c": 6.484}, "sites": [["Rh", "4d", 0, 0.5, 0.25], ["Mn", "2a", 0, 0, 0], ["Ge", "2b", 0, 0, 0.5]]}}, "notes_on_the_results": {"notes": ["The crystal's relaxation began in space group I4/mmm with 4 atoms in the primitive cell, and ended within 0.03 Å of the higher symmetry of space group Fm-3m.", "No other structure of this formula was found to lie lower.", "The relaxed crystal is itself among the listed phases, one from the Materials Project, and the Materials Project or the COD lists a sample in that entry's space group, which needn't be the relaxed crystal's."]}, "run_times": {"relaxation_and_ground_state": ["The learned potential PET-OMat, first guess at the structure, which DFT may not use (4 atoms): 7 s on 4 vCPUs (AMD EPYC).", "r²SCAN single point, 12 runs (spin-polarised): from 4 s (4 atoms, 8×8×8 k-mesh, light settings) to 23 s (8 atoms, 810 k-points) on 4 vCPUs (AMD EPYC), summing to 2.0 min.", "r²SCAN single point, 2 runs (spin-polarised): 19 s (8 atoms, 800 k-points) and 35 s (16 atoms, 432 k-points) on 16 vCPUs (AMD EPYC).", "r²SCAN relaxation, 2 runs (4 atoms, 9×9×9 k-mesh, spin-polarised): 18 s (4 steps) and 19 s (9 steps) on 4 vCPUs (AMD EPYC).", "r²SCAN relaxation, 7 runs (spin-polarised): from 7 s (4 atoms, 16×16×16 k-mesh, 4 steps) to 41 s (16 atoms, 432 k-points, 5 steps) on 16 vCPUs, summing to 2.5 min.", "r²SCAN single point with band energies (4 atoms, 16×16×16 k-mesh, bands at 132 k-points, spin-polarised): 16 s on 4 vCPUs (AMD EPYC).", "Together these used 67 vCPU-minutes."]}}